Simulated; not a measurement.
{"subject": "Diffusion of Ag in place of Si, with one Si vacancy, along the (114)[1-10] symmetric tilt boundary of MoSi2 (C11b)", "series": ["Vacancies, alone or with a guest, diffusing along the (114)[1-10] symmetric tilt boundary of MoSi2 (C11b), in which the moving element changes", "Diffusion of Ag in place of Si, with one Si vacancy, along grain boundaries of MoSi2 (C11b), in which the boundary changes"], "method": "Plane-wave PAW r²SCAN, at a cutoff of 450 eV, with no spin–orbit coupling, zero-point energy, tunnelling or entropy. The periodic cell has 144 sites and one defect, 9.1 Å from its images. Its size is fixed, as are the atoms at its second boundary, 12.0 Å away. The perfect crystal's cell has 81 sites, and meshes that are about as dense. The perfect crystal's lowest form was also relaxed in r²SCAN in a cell of 432 sites. That changes its lowest energy by -0.69 eV in r²SCAN, -0.64 eV in PBEsol and -0.64 eV in RPBE, and the segregation energies count from there. The perfect crystal's barriers are still the smaller cell's. A learned potential proposed the defect's forms and the hops between them, some of several atoms at once, within about 4.5 Å of the boundary. An optimiser of ours then relaxed on r²SCAN's forces the forms that might be lowest, and the forms and saddles of the lowest routes, aiming at 0.03 eV/Å, on 4 k-points and with a Gaussian smearing of 0.25 eV. Those runs had no spin. It passed by those of the host's hops that the potential, corrected by the case's DFT results, put about 0.3 eV or more under their route's top. For some lesser hop it found only a path that stays under the route's top, and no saddle. Hops in which atoms pass from site to site in a ring round the cell, or that take an antisite about half its width from the rest of the defect, were left out. Each relaxed hop was traced from end to end, in steps that move no atom by more than about 1 Å, so a short one may have no points but its ends and its top. No frequencies were calculated. Each energy is a single point on 29 k-points, with a search for lower electronic states, extrapolated from a smearing of 0.15 eV. There the program solves a few k-points and interpolates to the rest, and the search's trials take a coarser mesh. The other methods are such single points on r²SCAN's deciding structures, on 29 k-points, scaled to their own volume of MoSi2: PBEsol (330 eV, lengths × 0.9978) and RPBE (330 eV, lengths × 1.0101). Lengths, charges and moments are r²SCAN's. A route is a chain of hops that carries Ag on without end, at least partly along the named direction, and its migration barrier is its highest point over that defect's lowest form. A guest and its vacancy or extra atom travel together, within about half the cell's width, so routes on which they part are left out. Of the host's atoms only Si was sent from site to site, so forms and routes with antisites weren't sought, though any that turned up count. They could raise or lower the barrier. Each migration barrier counts from the lowest state in its own cell, so where the boundary binds the mover it can have a higher one than the crystal and still carry more.", "known_errors": "In random cases without a gap, a second search, twice as hard and on another potential, changed the easiest direction's value by 0.03 eV on average (2% of the mean value), and by over 0.1 eV in 4 of 32, and the other direction's by 0.02 eV on average (1% of the mean value), and by over 0.1 eV in 3 of 32. In tests, mostly of metals' grain boundaries, a new search in a cell of about twice the area changed the easiest direction's value by 0.15 eV on average (8% of the mean value), and by over 0.1 eV in 7 of 12, and the other direction's by 0.13 eV on average (6% of the mean value), and by over 0.1 eV in 3 of 11. One ordered boundary or interface at 0 K isn't a real one, which is more disordered and has many routes. In MoSi2 and WSi2 a defect's energy can converge slowly with the cell's size. So a weak binding's sign may differ at a lower coverage. ", "lab_check": "Too few measurements could be compared to pass or fail our migration barriers in conducting compounds. The mean error of r²SCAN was 1.56 eV for 3 loosely measured activation energies of guests in films of TiN (205% of their size, with all of ours too high). Such measurements disagree widely, and a film may have open gaps between its grains.", "clean_boundary": {"method": "r²SCAN", "crystal": "C11b", "disorientation_deg": 81.73, "energy_J_m2": 1.927, "excess_volume_A": 0.18, "work_of_separation_J_m2": 3.55, "roomiest_hole_radius_A": 2.0, "roomiest_hole_radius_in_the_bulk_A": 1.73, "repeat_in_coincidence_cells": 1, "found_by": "A search of 1,201 trials on interatomic potentials, ranked by the learned PET-MAD, varied the grains' slide, the boundary's number of atoms and its repeat, at the crystal's composition. r²SCAN relaxed the lowest candidates, and this is the lowest of those that ended soundly, or the simplest that ties with it."}, "in_the_perfect_crystal": [{"defect": "Ag in place of Si, with one Si vacancy", "searched": {"PET-MAD": {"starts": 42, "forms": 11, "paths": 15}, "r²SCAN": {"forms": 2, "paths": 2}}, "forms": [{"form": "A", "Ag": {"neighbours_A": {"Si": [2.54, 2.54, 2.7, 2.71, 3.01, 3.01], "Mo": [2.65, 2.66, 2.77, 2.77, 2.91]}, "next_atom_beyond_those_A": 3.32, "Voronoi_volume_A3": 15.9, "from_the_nearest_Si_site_A": 0.26, "Bader_charge_e": -0.29}, "emptiest_Si_site_before_it_was_emptied": {"neighbours_A": {"Si": [2.58, 2.63, 2.63, 2.63, 2.63, 3.2, 3.2, 3.2, 3.2], "Mo": [2.6, 2.6, 2.6, 2.6, 2.62]}, "next_atom_beyond_those_A": 4.11, "Voronoi_volume_A3": 13.4}, "nearest_atom_to_that_site_now_A": 2.37, "Ag_to_that_A": 2.37, "over_the_lowest_form_eV": {"r²SCAN": 0.0}}, {"form": "B", "Ag": {"neighbours_A": {"Si": [2.57, 2.57, 2.58, 2.66, 2.66], "Mo": [2.69, 2.7, 2.7, 2.78, 2.78]}, "next_atom_beyond_those_A": 3.19, "Voronoi_volume_A3": 14.4, "from_the_nearest_Si_site_A": 0.13, "Bader_charge_e": -0.39}, "emptiest_Si_site_before_it_was_emptied": {"neighbours_A": {"Si": [2.58, 2.63, 2.63, 2.63, 2.63, 3.2, 3.2, 3.2, 3.2], "Mo": [2.6, 2.6, 2.6, 2.6, 2.62]}, "next_atom_beyond_those_A": 4.11, "Voronoi_volume_A3": 13.4}, "nearest_atom_to_that_site_now_A": 2.47, "Ag_to_that_A": 3.08, "over_the_lowest_form_eV": {"r²SCAN": 0.51}}], "main_hops": [{"hop": 1, "between_forms": ["A", "A"], "atoms_that_move_A": [["Ag", 2.12]], "Ag_at_the_top": {"neighbours_A": {"Mo": [2.55, 2.56, 2.94, 2.94], "Si": [2.55, 2.55, 2.74, 2.74, 3.03, 3.08]}, "next_atom_beyond_those_A": 3.49, "Voronoi_volume_A3": 16.9, "Bader_charge_e": -0.22}, "top_over_its_two_ends_eV": {"r²SCAN": [0.09, 0.09]}, "top_over_the_lowest_form_eV": {"r²SCAN": 0.09}}, {"hop": 2, "between_forms": ["A", "B"], "atoms_that_move_A": [["Si", 2.6]], "Si_at_the_top": {"neighbours_A": {"Mo": [2.38, 2.46, 2.85], "Si": [2.48, 2.61, 2.81], "Ag": [2.57]}, "next_atom_beyond_those_A": 3.07, "Voronoi_volume_A3": 16.4, "Bader_charge_e": 0.07}, "top_over_its_two_ends_eV": {"r²SCAN": [0.91, 0.39]}, "top_over_the_lowest_form_eV": {"r²SCAN": 0.91}}], "lowest_route_in_any_direction": {"hops_in_a_repeat": 10, "repeat_A": 4.53, "highest_hop": 2}}], "at_the_boundary": [{"defect": "Ag in place of Si, with one Si vacancy", "searched": {"PET-MAD": {"starts": 292, "forms": 279, "paths": 454}, "r²SCAN": {"forms": 41, "paths": 25, "further_tops_looked_at": 16}}, "forms": [{"form": "A", "Ag": {"height_A": 0.48, "neighbours_A": {"Si": [2.7, 2.73, 3.07, 3.07, 3.09, 3.1, 3.33, 3.35, 3.47, 3.48], "Mo": [2.71, 2.85, 2.85, 3.09, 3.1, 3.16, 3.18]}, "next_atom_beyond_those_A": 3.9, "Voronoi_volume_A3": 17.7, "from_the_nearest_Si_site_A": 0.73, "Bader_charge_e": -0.13}, "emptiest_Si_site_before_it_was_emptied": {"height_A": 0.24, "neighbours_A": {"Si": [2.28, 2.34, 2.5, 2.51, 2.7], "Mo": [2.46, 2.52, 2.66]}, "next_atom_beyond_those_A": 2.99, "Voronoi_volume_A3": 13.2}, "nearest_atom_to_that_site_now_A": 1.57, "Ag_to_that_A": 1.66, "host_atoms_well_off_their_sites": 2, "over_the_lowest_form_eV": {"r²SCAN": 0.0}}, {"form": "B", "Ag": {"height_A": 0.31, "neighbours_A": {"Si": [2.3, 2.39, 2.44, 2.48], "Mo": [2.71, 2.77, 2.87]}, "next_atom_beyond_those_A": 3.07, "Voronoi_volume_A3": 15.0, "from_the_nearest_Si_site_A": 0.37, "Bader_charge_e": -0.7}, "emptiest_Si_site_before_it_was_emptied": {"height_A": 1.65, "neighbours_A": {"Si": [2.39, 2.54, 2.59, 2.62, 2.7, 2.82, 3.11, 3.15], "Mo": [2.54, 2.55, 2.55, 2.77]}, "next_atom_beyond_those_A": 3.59, "Voronoi_volume_A3": 13.4}, "nearest_atom_to_that_site_now_A": 1.5, "Ag_to_that_A": 2.37, "host_atoms_well_off_their_sites": 1, "over_the_lowest_form_eV": {"r²SCAN": 1.0}}, {"form": "C", "Ag": {"height_A": 2.13, "neighbours_A": {"Si": [2.48, 2.52, 2.77, 2.79, 2.81, 3.06], "Mo": [2.67, 2.7, 2.83, 2.83, 3.05]}, "next_atom_beyond_those_A": 3.43, "Voronoi_volume_A3": 15.8, "from_the_nearest_Si_site_A": 0.44, "Bader_charge_e": -0.28}, "emptiest_Si_site_before_it_was_emptied": {"height_A": 0.24, "neighbours_A": {"Si": [2.28, 2.34, 2.5, 2.51, 2.7], "Mo": [2.46, 2.52, 2.66]}, "next_atom_beyond_those_A": 2.99, "Voronoi_volume_A3": 13.2}, "nearest_atom_to_that_site_now_A": 2.05, "Ag_to_that_A": 2.08, "over_the_lowest_form_eV": {"r²SCAN": 1.04}}, {"form": "D", "Ag": {"height_A": 2.98, "neighbours_A": {"Si": [2.57, 2.58, 2.6, 2.62, 2.67, 2.97, 3.1, 3.14, 3.22], "Mo": [2.73, 2.74, 2.74, 2.74, 2.77]}, "next_atom_beyond_those_A": 4.06, "Voronoi_volume_A3": 14.0, "from_the_nearest_Si_site_A": 0.06, "Bader_charge_e": -0.42}, "emptiest_Si_site_before_it_was_emptied": {"height_A": 0.24, "neighbours_A": {"Si": [2.28, 2.34, 2.5, 2.51, 2.7], "Mo": [2.46, 2.52, 2.66]}, "next_atom_beyond_those_A": 2.99, "Voronoi_volume_A3": 13.2}, "nearest_atom_to_that_site_now_A": 2.07, "Ag_to_that_A": 4.21, "over_the_lowest_form_eV": {"r²SCAN": 1.68}}, {"form": "E", "Ag": {"height_A": 2.93, "neighbours_A": {"Si": [2.58, 2.59, 2.61, 2.65, 2.68, 2.97, 3.16, 3.19, 3.23], "Mo": [2.74, 2.75, 2.75, 2.77, 2.78]}, "next_atom_beyond_those_A": 4.08, "Voronoi_volume_A3": 14.3, "from_the_nearest_Si_site_A": 0.08, "Bader_charge_e": -0.41}, "emptiest_Si_site_before_it_was_emptied": {"height_A": 0.24, "neighbours_A": {"Si": [2.28, 2.34, 2.5, 2.51, 2.7], "Mo": [2.46, 2.52, 2.66]}, "next_atom_beyond_those_A": 2.99, "Voronoi_volume_A3": 13.2}, "nearest_atom_to_that_site_now_A": 1.67, "Ag_to_that_A": 4.73, "host_atoms_well_off_their_sites": 1, "over_the_lowest_form_eV": {"r²SCAN": 1.69}}, {"form": "F", "Ag": {"height_A": 0.87, "neighbours_A": {"Si": [2.39, 2.85, 2.94], "Mo": [2.66, 2.71, 2.82, 2.87, 2.89]}, "next_atom_beyond_those_A": 3.21, "Voronoi_volume_A3": 17.8, "from_the_nearest_Si_site_A": 0.15, "Bader_charge_e": -0.45}, "emptiest_Si_site_before_it_was_emptied": {"height_A": 3.01, "neighbours_A": {"Mo": [2.57, 2.6, 2.61, 2.63, 2.68], "Si": [2.57, 2.63, 2.63, 2.63, 2.64, 3.11, 3.15, 3.18, 3.2]}, "next_atom_beyond_those_A": 4.08, "Voronoi_volume_A3": 13.4}, "nearest_atom_to_that_site_now_A": 2.45, "Ag_to_that_A": 2.7, "over_the_lowest_form_eV": {"r²SCAN": 2.87}}, {"form": "G", "Ag": {"height_A": 2.98, "neighbours_A": {"Si": [2.54, 2.55, 2.63, 2.66, 2.68, 2.99, 3.08, 3.17, 3.23], "Mo": [2.74, 2.75, 2.76, 2.76, 2.8]}, "next_atom_beyond_those_A": 4.06, "Voronoi_volume_A3": 14.2, "from_the_nearest_Si_site_A": 0.06, "Bader_charge_e": -0.39}, "emptiest_Si_site_before_it_was_emptied": {"height_A": 3.01, "neighbours_A": {"Mo": [2.57, 2.6, 2.61, 2.63, 2.68], "Si": [2.57, 2.63, 2.63, 2.63, 2.64, 3.11, 3.15, 3.18, 3.2]}, "next_atom_beyond_those_A": 4.08, "Voronoi_volume_A3": 13.4}, "nearest_atom_to_that_site_now_A": 2.37, "Ag_to_that_A": 4.47, "over_the_lowest_form_eV": {"r²SCAN": 3.62}}], "main_hops": [{"hop": 1, "between_forms": ["one that isn't listed", "one that isn't listed"], "atoms_that_move_A": [["Ag", 1.95], ["Si", 1.0]], "Ag_at_the_top": {"height_A": 0.48, "neighbours_A": {"Si": [2.35, 2.38, 2.71, 2.73], "Mo": [2.55, 2.57, 2.64]}, "next_atom_beyond_those_A": 2.98, "Voronoi_volume_A3": 14.5, "Bader_charge_e": -0.51}, "top_over_the_lowest_form_eV": {"r²SCAN": 1.79}}, {"hop": 2, "between_forms": ["B", "C"], "atoms_that_move_A": [["Si", 2.56], ["Ag", 2.07], ["Si", 1.1]], "Ag_at_the_top": {"height_A": 0.37, "neighbours_A": {"Si": [2.34, 2.42, 2.43, 2.49, 2.91], "Mo": [2.67, 2.72, 2.79]}, "next_atom_beyond_those_A": 3.2, "Voronoi_volume_A3": 14.9, "Bader_charge_e": -0.61}, "top_over_its_two_ends_eV": {"r²SCAN": [0.92, 0.88]}, "top_over_the_lowest_form_eV": {"r²SCAN": 1.92}}, {"hop": 3, "between_forms": ["D", "F"], "atoms_that_move_A": [["Ag", 2.68], ["Si", 2.29]], "Ag_at_the_top": {"height_A": 1.52, "neighbours_A": {"Si": [2.28], "Mo": [2.47, 2.6, 2.62, 2.73]}, "next_atom_beyond_those_A": 3.04, "Voronoi_volume_A3": 17.2, "Bader_charge_e": -0.62}, "top_over_its_two_ends_eV": {"r²SCAN": [2.07, 0.88]}, "top_over_the_lowest_form_eV": {"r²SCAN": 3.75}}, {"hop": 4, "between_forms": ["one that isn't listed", "G"], "atoms_that_move_A": [["Si", 2.54], ["Si", 2.38]], "Si_at_the_top": {"height_A": 3.86, "neighbours_A": {"Mo": [2.38, 2.49, 2.74], "Si": [2.38, 2.52, 2.53, 2.83]}, "next_atom_beyond_those_A": 3.06, "Voronoi_volume_A3": 15.7, "Bader_charge_e": -0.01}, "top_over_the_lowest_form_eV": {"r²SCAN": 3.91}}, {"hop": 5, "between_forms": ["E", "G"], "atoms_that_move_A": [["Si", 2.29], ["Si", 1.63]], "Si_at_the_top": {"height_A": 1.46, "neighbours_A": {"Si": [2.28], "Mo": [2.37, 2.43, 2.5, 2.51]}, "next_atom_beyond_those_A": 2.97, "Voronoi_volume_A3": 15.8, "Bader_charge_e": -0.05}, "top_over_its_two_ends_eV": {"r²SCAN": [2.24, 0.3]}, "top_over_the_lowest_form_eV": {"r²SCAN": 3.92}}], "lowest_route_along_[1-10]": {"hops_in_a_repeat": 10, "repeat_A": {"[1-10]": 4.53, "[22-1]": 0.0}, "highest_hop": 2, "migration_barrier_eV": {"r²SCAN": 1.92, "PBEsol": 1.93, "RPBE": 1.9}}, "lowest_route_along_[22-1]": {"hops_in_a_repeat": 17, "repeat_A": {"[1-10]": 2.26, "[22-1]": 5.98}, "highest_hop": 5, "migration_barrier_eV": {"r²SCAN": 3.92, "PBEsol": 3.83, "RPBE": 3.66}}}], "result": {"along [1-10]": {"migration_barrier_eV": {"r²SCAN": 1.92, "PBEsol": 1.93, "RPBE": 1.9}}, "along [22-1]": {"migration_barrier_eV": {"r²SCAN": 3.92, "PBEsol": 3.83, "RPBE": 3.66}}, "segregation_energy_eV_negative_if_bound": {"r²SCAN": -3.76, "PBEsol": -3.71, "RPBE": -3.46}, "easiest_top_over_the_lowest_state_in_the_perfect_crystal_eV": {"r²SCAN": -1.84, "PBEsol": -1.78, "RPBE": -1.56}, "with_the_segregation_energy_counted": {"about": "That difference plus the segregation energy is the change in the activation energy of the flux that this defect carries, while it's dilute and in equilibrium with the perfect crystal. A strongly bound one soon fills its sites, and then gains less. Another defect may carry more."}, "log10_rates": {"about": "The common logarithm of (kT/h) exp(−E/kT), per second, with that migration barrier as E. The prefactor is assumed, and entropies and correlation are left out, so it may be off by a few powers of ten. It's for a defect that is already there.", "at_100_C": {"easiest direction": {"r²SCAN": -13.0, "PBEsol": -13.2, "RPBE": -12.8, "spread": 0.4}}, "at_400_C": {"easiest direction": {"r²SCAN": -1.2, "PBEsol": -1.3, "RPBE": -1.1, "spread": 0.2}}}}, "structures": {"of": "Ag in place of Si, with one Si vacancy, at the boundary, relaxed in r²SCAN", "cell_A": [[6.792, -5.9819, 0.0], [6.792, 5.9819, 0.0], [0.0, 0.0, 24.0344]], "boundary_at_z_A": 12.02, "symbols": "Mo Mo Mo Mo Mo Mo Si Si Si Si Si Si Si Si Si Si Si Si Si Si Si Si Si Si Mo Mo Mo Mo Mo Mo Mo Mo Mo Mo Mo Mo Mo Mo Mo Mo Mo Mo Mo Mo Mo Mo Mo Mo Mo Mo Mo Mo Mo Mo Mo Mo Mo Mo Mo Mo Mo Mo Mo Mo Mo Mo Si Si Si Si Si Si Si Si Si Si Si Si Si Si Si Si Si Si Si Si Si Si Si Si Si Si Si Si Si Si Si Si Si Si Si Si Si Si Si Si Si Si Si Si Si Si Si Si Si Si Si Si Si Si Si Si Si Si Si Si Si Si Si Si Si Si Si Si Si Si Si Si Si Si Si Si Ag", "lowest_form_A": [[0.06, 5.03, 0.49], [-0.24, 0.86, 22.92], [4.58, 5.03, 0.49], [4.29, 0.86, 22.92], [9.11, 5.03, 0.49], [8.82, 0.86, 22.92], [0.8, 2.63, 0.24], [2.66, 1.52, 0.98], [2.45, 4.25, 1.65], [2.05, 0.12, 22.04], [-0.24, 3.44, 22.35], [2.27, 4.42, 23.31], [5.33, 2.63, 0.24], [7.18, 1.52, 0.98], [6.98, 4.25, 1.65], [6.58, 0.12, 22.04], [4.29, 3.44, 22.35], [6.79, 4.42, 23.31], [9.86, 2.63, 0.24], [11.71, 1.52, 0.98], [11.51, 4.25, 1.65], [11.11, 0.12, 22.04], [8.82, 3.44, 22.35], [11.32, 4.42, 23.31], [0.24, 0.78, 2.06], [2.45, 2.52, 3.52], [0.19, 4.23, 5.0], [-2.08, 5.94, 6.48], [2.44, 1.68, 7.98], [0.16, 3.37, 9.4], [2.47, 5.1, 10.92], [2.25, 0.92, 12.51], [2.08, 5.22, 14.09], [-0.16, 3.42, 15.58], [2.09, 1.73, 17.02], [4.34, 0.04, 18.49], [-0.19, 4.33, 19.98], [2.08, 2.63, 21.43], [4.76, 0.78, 2.06], [6.98, 2.52, 3.52], [4.72, 4.22, 5.0], [2.45, 5.94, 6.48], [6.96, 1.67, 7.99], [4.69, 3.39, 9.45], [6.97, 5.16, 10.94], [6.79, 0.83, 12.49], [6.62, 5.2, 14.05], [4.37, 3.42, 15.54], [6.61, 1.74, 16.99], [8.87, 0.04, 18.5], [4.34, 4.32, 19.98], [6.6, 2.63, 21.42], [9.29, 0.78, 2.06], [11.51, 2.52, 3.52], [9.25, 4.22, 5.0], [6.97, 5.94, 6.48], [11.49, 1.67, 7.96], [9.21, 3.37, 9.43], [11.5, 5.18, 10.89], [11.32, 0.92, 12.47], [11.11, 5.13, 14.05], [8.89, 3.44, 15.52], [11.14, 1.74, 17.0], [13.4, 0.04, 18.49], [8.86, 4.32, 19.98], [11.13, 2.63, 21.43], [0.16, 3.35, 2.56], [0.2, 5.94, 3.02], [2.45, 5.09, 4.06], [0.18, 1.66, 4.5], [2.45, 0.8, 5.52], [2.45, 3.38, 5.99], [0.18, 2.53, 7.0], [0.18, 5.11, 7.48], [2.43, 4.24, 8.49], [0.18, 0.8, 8.93], [0.17, 5.89, 10.01], [2.34, 2.56, 10.43], [0.09, 1.64, 11.31], [2.97, 3.34, 12.68], [-0.1, 1.68, 13.67], [2.03, 2.59, 14.66], [2.12, -0.01, 15.01], [-0.18, 0.85, 16.06], [2.1, 4.32, 16.49], [-0.18, 5.18, 17.51], [-0.18, 2.6, 17.98], [2.08, 3.45, 19.02], [2.07, 0.88, 19.49], [-0.2, 1.74, 20.48], [2.06, 5.19, 20.92], [4.69, 3.35, 2.56], [4.73, 5.94, 3.02], [6.98, 5.09, 4.06], [4.71, 1.66, 4.5], [6.98, 0.81, 5.53], [6.98, 3.38, 6.0], [4.71, 2.53, 7.01], [4.71, 5.1, 7.48], [6.96, 4.24, 8.52], [4.7, 0.82, 8.93], [4.67, 5.93, 9.98], [4.65, 1.66, 11.3], [6.94, 2.61, 10.53], [4.93, 4.41, 12.07], [4.55, 1.61, 13.66], [6.64, 2.64, 14.46], [6.62, -0.04, 14.98], [4.36, 0.86, 16.05], [6.61, 4.3, 16.47], [4.35, 5.17, 17.49], [4.35, 2.61, 17.96], [6.6, 3.45, 19.0], [6.6, 0.89, 19.47], [4.33, 1.74, 20.48], [6.59, 5.19, 20.92], [9.22, 3.35, 2.56], [9.26, 5.94, 3.02], [11.51, 5.09, 4.06], [9.24, 1.66, 4.5], [11.5, 0.8, 5.51], [11.5, 3.38, 5.98], [9.23, 2.54, 7.02], [9.22, 5.1, 7.49], [11.48, 4.27, 8.49], [9.22, 0.8, 8.93], [9.24, 5.91, 10.02], [11.54, 2.55, 10.34], [9.04, 1.57, 11.32], [10.6, 3.34, 12.31], [8.66, 4.42, 12.93], [8.92, 1.71, 13.68], [11.24, 2.6, 14.56], [11.13, -0.03, 14.97], [8.88, 0.88, 16.06], [11.14, 4.3, 16.5], [8.87, 5.17, 17.51], [8.87, 2.6, 17.97], [11.13, 3.45, 19.01], [11.13, 0.88, 19.48], [8.86, 1.74, 20.48], [11.12, 5.19, 20.92], [0.0, 4.1, 12.49]], "top_of_the_easiest_route_A": [[0.06, 5.03, 0.49], [-0.24, 0.86, 22.92], [4.58, 5.03, 0.49], [4.29, 0.86, 22.92], [9.11, 5.03, 0.49], [8.82, 0.86, 22.92], [0.8, 2.63, 0.24], [2.66, 1.52, 0.98], [2.45, 4.25, 1.65], [2.05, 0.12, 22.04], [-0.24, 3.44, 22.35], [2.27, 4.42, 23.31], [5.33, 2.63, 0.24], [7.18, 1.52, 0.98], [6.98, 4.25, 1.65], [6.58, 0.12, 22.04], [4.29, 3.44, 22.35], [6.79, 4.42, 23.31], [9.86, 2.63, 0.24], [11.71, 1.52, 0.98], [11.51, 4.25, 1.65], [11.11, 0.12, 22.04], [8.82, 3.44, 22.35], [11.32, 4.42, 23.31], [0.26, 0.77, 2.06], [2.48, 2.5, 3.51], [0.23, 4.19, 4.99], [-2.03, 5.9, 6.47], [2.5, 1.61, 7.96], [0.23, 3.31, 9.41], [2.53, 5.12, 10.9], [2.37, 0.67, 12.4], [2.0, 5.33, 14.1], [-0.25, 3.53, 15.54], [2.03, 1.76, 17.02], [4.31, 0.06, 18.48], [-0.21, 4.35, 19.99], [2.06, 2.64, 21.43], [4.78, 0.78, 2.06], [7.01, 2.5, 3.51], [4.76, 4.2, 4.99], [2.5, 5.9, 6.47], [7.02, 1.62, 7.96], [4.75, 3.33, 9.42], [7.1, 5.03, 10.89], [6.72, 1.01, 12.51], [6.51, 5.23, 14.01], [4.37, 3.5, 15.56], [6.57, 1.78, 17.02], [8.84, 0.06, 18.49], [4.31, 4.34, 19.99], [6.59, 2.64, 21.43], [9.31, 0.78, 2.06], [11.54, 2.5, 3.51], [9.29, 4.19, 4.99], [7.02, 5.9, 6.48], [11.57, 1.62, 7.97], [9.29, 3.31, 9.4], [11.63, 5.07, 10.93], [11.19, 0.87, 12.5], [11.05, 5.18, 14.03], [8.85, 3.49, 15.54], [11.1, 1.79, 17.03], [13.36, 0.06, 18.49], [8.84, 4.35, 19.99], [11.12, 2.64, 21.43], [0.18, 3.34, 2.56], [0.23, 5.92, 3.01], [2.49, 5.07, 4.06], [0.22, 1.64, 4.5], [2.49, 0.77, 5.51], [2.49, 3.34, 5.98], [0.24, 2.48, 7.01], [0.23, 5.04, 7.49], [2.5, 4.21, 8.49], [0.24, 0.78, 8.99], [0.25, 5.84, 10.01], [2.52, 2.48, 10.35], [-0.08, 1.35, 11.65], [-0.36, 4.62, 13.03], [0.72, 1.7, 14.14], [2.13, 0.01, 15.04], [-0.31, 0.89, 16.1], [2.05, 4.29, 16.4], [-0.2, 5.2, 17.51], [-0.21, 2.65, 17.98], [2.04, 3.48, 19.0], [2.04, 0.92, 19.46], [-0.21, 1.75, 20.48], [2.05, 5.2, 20.92], [4.71, 3.34, 2.56], [4.76, 5.92, 3.01], [7.02, 5.07, 4.06], [4.75, 1.64, 4.49], [7.02, 0.77, 5.51], [7.02, 3.34, 5.98], [4.76, 2.49, 7.01], [4.77, 5.06, 7.48], [7.04, 4.21, 8.46], [4.78, 0.75, 8.91], [4.75, 5.84, 10.04], [7.05, 2.5, 10.34], [4.54, 1.51, 11.29], [5.88, 3.38, 12.2], [3.98, 4.35, 13.09], [4.23, 1.79, 13.68], [6.6, 2.67, 14.55], [6.55, 0.09, 15.05], [4.28, 0.95, 16.05], [6.56, 4.34, 16.49], [4.29, 5.2, 17.51], [4.29, 2.64, 17.98], [6.57, 3.48, 19.01], [6.57, 0.9, 19.48], [4.31, 1.75, 20.48], [6.57, 5.2, 20.93], [9.24, 3.34, 2.56], [9.28, 5.92, 3.01], [11.55, 5.07, 4.06], [9.28, 1.63, 4.5], [11.55, 0.77, 5.52], [11.55, 3.34, 5.98], [9.3, 2.49, 7.01], [9.29, 5.05, 7.48], [11.56, 4.19, 8.49], [9.31, 0.76, 8.93], [9.31, 5.82, 9.99], [11.66, 2.46, 10.38], [9.04, 1.54, 11.3], [10.57, 3.29, 12.26], [8.64, 4.32, 13.04], [8.86, 1.74, 13.7], [11.21, 2.59, 14.55], [11.09, 0.06, 15.0], [8.85, 0.9, 16.07], [11.12, 4.33, 16.5], [8.83, 5.2, 17.52], [8.83, 2.63, 18.0], [11.1, 3.48, 19.02], [11.1, 0.9, 19.49], [8.84, 1.75, 20.48], [11.1, 5.21, 20.92], [1.4, 3.21, 12.39]]}, "run_times": ["search for forms and paths on the learned potential PET-MAD, 3 runs (143 atoms): 36 to 4,198 s each on 16 vCPUs (AMD EPYC, AMD EPYC 9755).", "r²SCAN relaxations of forms, paths and saddles in the DFT code, 20 runs (143 atoms): 9 to 199 s each on one H100.", "force constants on the learned potential PET-MAD, from which DFT's optimiser starts, 14 runs (143 atoms): 43 to 381 s each on 8 vCPUs (AMD EPYC, AMD EPYC 9755, Intel Xeon).", "search for forms and paths on the learned potential PET-MAD, 20 runs (80 to 143 atoms): 2 to 1,163 s each on 8 vCPUs (AMD EPYC, AMD EPYC 9755, Intel Xeon).", "r²SCAN single point, with a search for lower electronic states, in the DFT code, 14 runs (143 to 432 atoms): 27 to 104 s each on one H100.", "PBEsol stresses of the perfect crystal, for its lattice, in the DFT code (3 atoms): 20 s on 16 vCPUs (AMD EPYC).", "PBEsol single point, with a search for lower electronic states, in the DFT code, 7 runs (143 to 432 atoms): 16 to 28 s each on one H100.", "RPBE stresses of the perfect crystal, for its lattice, in the DFT code (3 atoms): 19 s on 16 vCPUs (AMD EPYC).", "RPBE single point, with a search for lower electronic states, in the DFT code, 7 runs (143 to 432 atoms): 16 to 31 s each on one H100.", "r²SCAN single point, with a search for lower electronic states, in the DFT code (144 atoms): 28 s on one H200.", "r²SCAN relaxations of forms, paths and saddles in the DFT code, 3 runs (80 atoms): 186 to 600 s each on 8 vCPUs (AMD EPYC 9755).", "r²SCAN single point, with a search for lower electronic states, in the DFT code, 6 runs (80 to 81 atoms): 231 to 454 s each on 8 vCPUs (AMD EPYC, AMD EPYC 9755).", "PBEsol single point, with a search for lower electronic states, in the DFT code, 4 runs (80 to 81 atoms): 128 to 158 s each on 8 vCPUs (AMD EPYC, AMD EPYC 9755).", "RPBE single point, with a search for lower electronic states, in the DFT code, 4 runs (80 to 81 atoms): 134 to 168 s each on 8 vCPUs (AMD EPYC, AMD EPYC 9755).", "r²SCAN relaxation (80 atoms): 89 s on 8 vCPUs (AMD EPYC 9755).", "rev-vdW-DF2 stresses of the perfect crystal, for its lattice, in the DFT code (3 atoms): 36 s on 16 vCPUs (Intel Xeon).", "rev-vdW-DF2 single point, with a search for lower electronic states, in the DFT code, 2 runs (80 to 81 atoms): 155 to 227 s each on 8 vCPUs (AMD EPYC 9755, Intel Xeon).", "r²SCAN relaxation (431 atoms): 18 s on one H100.", "rev-vdW-DF2 single point, with a search for lower electronic states, in the DFT code, 2 runs (431 to 432 atoms): 26 to 33 s each on one H100."]}